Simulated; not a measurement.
{"formula": "Ga2O3", "space_group": "C2/m", "property": "a dopant's or impurity's charge states, levels and formation energy", "of": {"defect": "Pd on Ga's site", "site": ["Ga", "4i", 0.3413, 0, 0.1856]}, "series": ["Guests on Ga's site in Ga2O3 (C2/m)", "Pd on Ga's site in different crystals"], "results": {"r²SCAN": {"method": {"name": "r²SCAN supercell at one k-point, searched from several starting structures in PBEsol, corrected for its size, and set against HSE06's band edges", "program": "VASP 6.6.1 for the supercells and the alignment of the band edges, and our DFT code for the host's permittivities, gap in HSE06 and competing phases, with our own scripts for the search, the relaxations and the size correction", "known_error": "As it's run here, against 33 measured levels of 4d and 5d metals on a site (21 in Si or Ge), this method was 0.18 eV off on average, or 14% of the gap (35% at worst), and mostly too high, where guessing mid-gap is 26% off. Any that it didn't find in the gap (5) count as at its edge. That passed our mark. The tests of the method as it's run here weren't blind: the calculation, and our rules for which values count, were refined after results on those cases had been seen, though nothing was fitted to them. Formation energies were checked only for 8 interstitial 3d metals in Si, and were 0.43 eV (16%) from measured ones on average, and mostly too low.", "formation_energies": "They are VASP's, and aren't shifted to our DFT code's, since no repeat in that code gave one. Only one of the host's elements is set by our DFT code's formation energy of the host. VASP's PAW files here are lighter, and on 247 binary compounds such files' formation energies differed from our DFT code's by 2% on average, but by up to 0.6 eV an ion in oxides."}, "values": {"stable_charges": null, "transition_levels": null, "formation_energy_with_fermi_level_at_valence_band_top_eV": null, "formation_energy_with_fermi_level_in_mid_gap_eV": null}}, "HSE06": {"method": {"name": "HSE06 supercell at one k-point, with the atoms relaxed from where r²SCAN left them after a search in PBEsol, and also from where the other hybrid did, and corrected for its size", "program": "Our DFT code, after the semilocal runs in VASP 6.6.1, with our own scripts for the search, the relaxations and the size correction", "known_error": "As it's run here, against 33 measured levels of 4d and 5d metals on a site (21 in Si or Ge), this method was 0.12 eV off on average, or 10% of the gap (32% at worst), and mostly too high, where guessing mid-gap is 26% off. Any that it didn't find in the gap (6) count as at its edge. That passed our mark. The tests of the method as it's run here weren't blind: the calculation, and our rules for which values count, were refined after results on those cases had been seen, though nothing was fitted to them."}, "values": {"stable_charges": null, "transition_levels": null}}, "DD-RSH-CAM": {"method": {"name": "DD-RSH-CAM supercell at one k-point, with the atoms relaxed from where r²SCAN left them after a search in PBEsol, and corrected for its size", "program": "Our DFT code, after the semilocal runs in VASP 6.6.1, with our own scripts for the search, the relaxations and the size correction", "known_error": "As it's run here, against 31 measured levels of 4d and 5d metals on a site (21 in Si or Ge), this method was 0.17 eV off on average, or 13% of the gap (32% at worst), and mostly too high, where guessing mid-gap is 25% off. Any that it didn't find in the gap (6) count as at its edge. That passed our mark. It gave no value for 2 more. The tests of the method as it's run here weren't blind: the calculation, and our rules for which values count, were refined after results on those cases had been seen, though nothing was fitted to them."}, "values": {"stable_charges": null, "transition_levels": null}}}, "agreement": "No functional gave this defect settled charges or levels, so there are none to compare.", "explaining_quantities": {"about": "These are for the first supercell, and the charges that came out stable, except those whose energy is only an estimate. Each functional relaxes from the last one's structure, and stops once it's predicted to gain under 8 meV more (16 in r²SCAN, after its first step), so distances may be a few hundredths of an Å off its own minimum, or still the last one's. One k-point can split bonds that should be equal, by as much as 6% for a soft centre in a narrow gap, and so a splitting of that size doesn't show a real distortion. A guest's move off its site may be false too. Orbitals are Kohn–Sham ones at the supercell's one k-point, which misses the band edges, and count from that functional's own valence-band top with no correction for the cell's charge, so they aren't transition levels. The nearest atoms needn't all be bonded.", "host_band_edges_on_r²SCAN's_structure_with_the_mean_potentials_aligned": {"r²SCAN": {"valence_band_top_eV": 0.0, "conduction_band_bottom_eV": 3.0}, "HSE06": {"valence_band_top_eV": -0.86, "conduction_band_bottom_eV": 3.34}}, "r²SCAN": {"moments_and_shares": "within VASP's atomic spheres", "nearest_atoms_of_the_replaced_atom_Å": {"O": [1.94, 1.95, 1.95, 2.01, 2.07, 2.07]}, "by_charge": {"+1": {"is_settled": false, "nearest_atoms_Å": {"O": [1.99, 2.0, 2.0, 2.0, 2.03, 2.03]}, "guest_off_its_site_Å": 0.08, "largest_move_of_a_host_atom_Å": 0.08, "the_cell's_moment_μB": 0, "highest_filled_orbital": {"eV": -0.06, "percent_on_the_guest": 6}, "lowest_empty_orbital": {"eV": 2.17, "percent_on_the_guest": 53}}, "0": {"is_settled": false, "nearest_atoms_Å": {"O": [2.0, 2.0, 2.08, 2.13, 2.15, 2.2]}, "guest_off_its_site_Å": 0.06, "largest_move_of_a_host_atom_Å": 0.19, "the_cell's_moment_μB": 1, "moment_on_the_guest_μB": 0.61, "highest_filled_orbital": {"eV": 1.71, "percent_on_the_guest": 52}, "lowest_empty_orbital": {"eV": 2.52, "percent_on_the_guest": 57}}, "-1": {"is_settled": false, "nearest_atoms_Å": {"O": [2.13, 2.18, 2.18, 2.18, 2.23, 2.23]}, "guest_off_its_site_Å": 0.03, "largest_move_of_a_host_atom_Å": 0.26, "the_cell's_moment_μB": 2, "moment_on_the_guest_μB": 1.37, "highest_filled_orbital": {"eV": 2.1, "percent_on_the_guest": 57}, "lowest_empty_orbital": {"eV": 3.92, "percent_on_the_guest": 55}}}}, "HSE06": {"moments_and_shares": "Hirshfeld's and Voronoi's, in our DFT code", "nearest_atoms_of_the_replaced_atom_Å": {"O": [1.94, 1.94, 1.94, 2.01, 2.08, 2.08]}, "by_charge": {"+1": {"is_settled": false, "nearest_atoms_Å": {"O": [1.97, 1.97, 1.98, 1.98, 2.0, 2.0]}, "guest_off_its_site_Å": 0.09, "largest_move_of_a_host_atom_Å": 0.05, "the_cell's_moment_μB": 0, "highest_filled_orbital": {"eV": -0.08, "percent_on_the_guest": 2}, "lowest_empty_orbital": {"eV": 3.68, "percent_on_the_guest": 47}}, "0": {"is_settled": false, "nearest_atoms_Å": {"O": [1.97, 1.98, 2.05, 2.09, 2.15, 2.2]}, "guest_off_its_site_Å": 0.07, "largest_move_of_a_host_atom_Å": 0.19, "the_cell's_moment_μB": 1, "moment_on_the_guest_μB": 0.61, "highest_filled_orbital": {"eV": 1.63, "percent_on_the_guest": 41}, "lowest_empty_orbital": {"eV": 4.1, "percent_on_the_guest": 51}}, "-1": {"is_settled": false, "nearest_atoms_Å": {"O": [2.11, 2.16, 2.16, 2.17, 2.22, 2.23]}, "guest_off_its_site_Å": 0.02, "largest_move_of_a_host_atom_Å": 0.24, "the_cell's_moment_μB": 2, "moment_on_the_guest_μB": 1.4, "highest_filled_orbital": {"eV": 2.04, "percent_on_the_guest": 47}, "lowest_empty_orbital": {"eV": 5.18, "percent_on_the_guest": 4}}}}, "DD-RSH-CAM": {"moments_and_shares": "Hirshfeld's and Voronoi's, in our DFT code", "nearest_atoms_of_the_replaced_atom_Å": {"O": [1.94, 1.94, 1.94, 2.01, 2.08, 2.08]}, "by_charge": {"+1": {"is_settled": false, "nearest_atoms_Å": {"O": [1.97, 1.97, 1.97, 1.97, 2.01, 2.01]}, "guest_off_its_site_Å": 0.08, "largest_move_of_a_host_atom_Å": 0.05, "the_cell's_moment_μB": 0, "highest_filled_orbital": {"eV": -0.09, "percent_on_the_guest": 0}, "lowest_empty_orbital": {"eV": 5.35, "percent_on_the_guest": 48}}, "0": {"is_settled": false, "nearest_atoms_Å": {"O": [1.96, 1.97, 2.03, 2.09, 2.14, 2.21]}, "guest_off_its_site_Å": 0.06, "largest_move_of_a_host_atom_Å": 0.19, "the_cell's_moment_μB": 1, "moment_on_the_guest_μB": 0.67, "highest_filled_orbital": {"eV": 1.38, "percent_on_the_guest": 34}, "lowest_empty_orbital": {"eV": 5.79, "percent_on_the_guest": 52}}, "-1": {"is_settled": false, "nearest_atoms_Å": {"O": [2.12, 2.16, 2.16, 2.17, 2.23, 2.23]}, "guest_off_its_site_Å": 0.02, "largest_move_of_a_host_atom_Å": 0.24, "the_cell's_moment_μB": 2, "moment_on_the_guest_μB": 1.49, "highest_filled_orbital": {"eV": 1.65, "percent_on_the_guest": 39}, "lowest_empty_orbital": {"eV": 6.76, "percent_on_the_guest": 1}}}}}, "structure": {"host": {"relaxed_in": "r²SCAN", "relaxed_by": "our DFT code", "cell": {"a": 12.256, "b": 3.04, "c": 5.809, "beta": 103.81}, "sites": [["Ga", "4i", 0.0905, 0, 0.2948], ["Ga", "4i", 0.3413, 0, 0.1856], ["O", "4i", 0.1642, 0, 0.6091], ["O", "4i", 0.1733, 0, 0.0635], ["O", "4i", 0.4963, 0, 0.7562]], "starting_structure": "a measured one from the Crystallography Open Database"}, "defect_in_r²SCAN": {"supercell_vectors_Å": [[7.517, 1.52, -5.638], [-6.128, 7.599, -0.002], [4.74, 7.599, 5.643]], "the_16_nearest_atoms_from_the_guest_by_charge_Å": {"+1, not settled": [["O", 1.93, 0.0, 0.49], ["O", -1.91, 0.0, -0.6], ["O", -0.37, -1.53, 1.24], ["O", -0.37, 1.53, 1.24], ["O", 0.16, -1.53, -1.32], ["O", 0.16, 1.54, -1.31], ["Ga", -0.01, -3.08, 0.07], ["Ga", 0.0, 3.09, 0.08], ["Ga", -1.75, -1.54, -2.04], ["Ga", -1.75, 1.55, -2.04], ["Ga", -3.26, 0.0, 0.73], ["O", 2.49, 0.0, -2.29], ["Ga", 2.92, 1.55, 0.71], ["Ga", 2.92, -1.55, 0.72], ["Ga", 0.12, 1.51, 3.04], ["Ga", 0.12, -1.51, 3.04]], "0, not settled": [["O", -1.89, 0.0, -0.64], ["O", 1.94, 0.0, 0.48], ["O", -0.42, 1.62, 1.24], ["O", 0.17, -1.62, -1.37], ["O", -0.45, -1.67, 1.28], ["O", 0.17, 1.67, -1.42], ["Ga", 0.0, -3.08, 0.07], ["Ga", 0.0, 3.08, 0.04], ["Ga", -1.71, -1.55, -2.06], ["Ga", -1.7, 1.56, -2.06], ["Ga", -3.2, 0.0, 0.71], ["Ga", 0.12, 1.52, 2.99], ["Ga", 2.92, 1.55, 0.69], ["Ga", 2.92, -1.55, 0.7], ["Ga", 0.11, -1.54, 3.01], ["O", 2.49, 0.01, -2.32]], "-1, not settled": [["O", 2.08, 0.0, 0.46], ["O", -2.03, 0.0, -0.78], ["O", -0.5, 1.71, 1.26], ["O", -0.5, -1.71, 1.26], ["O", 0.16, -1.69, -1.45], ["O", 0.16, 1.69, -1.45], ["Ga", 0.01, 3.06, 0.01], ["Ga", 0.02, -3.06, 0.03], ["Ga", -1.71, -1.53, -2.07], ["Ga", -1.71, 1.53, -2.08], ["Ga", -3.2, 0.0, 0.64], ["Ga", 0.12, 1.53, 2.94], ["Ga", 0.12, -1.54, 2.95], ["O", 1.11, 0.0, 3.22], ["Ga", 2.98, -1.54, 0.67], ["Ga", 2.97, 1.54, 0.67]]}}}, "notes": {"on all the methods": ["Charges from +1 to −3 were calculated, in a supercell of 80 atoms whose images lie 9.5 Å apart. There, at one mean-value k-point, away from Γ, VASP relaxed 84 defect structures with PBEsol, and then, with r²SCAN, the best at each charge that the defect held. A relaxation stops, often at its first step in the second functional, once it is predicted to gain under 4 meV more in the first or 8 meV in the second (16 after its first step), and that gain is counted. One that runs out of steps may have up to 50 meV left. The size correction (after Kumagai and Oba) uses a static permittivity of 10.1 to 12.5 by axis. Each of two sites of Ga had its own search through the charges. The numbers here are for the site Ga2, on which the defect costs least in PBEsol at a charge of −1.", "The levels on the other site are only for information, and are from r²SCAN's energies, counted from HSE06's valence-band top. On Ga1 it costs 1.82 eV more in mid-gap, and has (+3/+2) at 0.11 eV; (+2/+1) at 0.78 eV; (+1/0) at 1.63 eV; (0/−1) at 3.10 eV.", "Only the nearest neighbours are listed, so longer bonds may be left out.", "An element's sites are numbered in the order in which the structure lists them.", "Every value leaves out spin–orbit coupling, which in r²SCAN hardly changes the host's gap.", "The host was relaxed with its symmetry kept. On a coarser k-mesh that both codes took, VASP's gap with the supercell's PAW files differs from our DFT code's in HSE06 by −0.022 eV (−0.5%), and in DD-RSH-CAM by −0.020 eV (−0.4%).", "DD-RSH-CAM's share of exact exchange comes from the electronic permittivity in r²SCAN, and wasn't made self-consistent. Fitted to the screening in the random-phase approximation on r²SCAN's bands, its inverse range is 1.48 Å⁻¹.", "The search can miss a lower structure. In the quickest 59 settled defects of a random sample, twelve further random starting structures at each charge that they held lowered the least energy at some Fermi level by over 0.1 eV in 8, in r²SCAN's first supercell, and by up to 1.3 eV (26% of that gap). This record's search had no such random structures.", "To scale any error here, 0.1 eV is 2.4% of this crystal's gap in HSE06. The tests and other runs of ours that the methods' notes cite mostly used earlier builds of the programs."], "on r²SCAN": ["The band edges are HSE06's, by our DFT code, 4.2 eV apart, with the top placed by VASP. Aligned by the mean electrostatic potential, HSE06's valence-band top lies 0.86 eV below r²SCAN's, and its conduction-band bottom 0.34 eV above r²SCAN's, whose gap is 3.00 eV with the supercell's settings. Unless it is said below, a deep level stays put while those edges move, so its depth changes by that edge's shift.", "The defect's levels aren't settled, since at a charge of −1 a run didn't finish or didn't settle.", "The study goes on without counting those runs of the defect, so none of the numbers below is settled. As the Fermi level rises through the gap, the defect's charge goes from +1 to 0, then −1. (+1/0) lies 2.63 eV above the valence-band top and 1.56 eV below the conduction-band bottom. (0/−1) lies 3.37 eV above the valence-band top and 0.83 eV below the conduction-band bottom.", "At a charge of −1, with two unpaired electrons and 70% of the atoms' spin on one Pd, it has 6 O at 2.13 to 2.23 Å, where Ga had 6 O at 1.94 to 2.08 Å. At a charge of 0, with one unpaired electron and 61% of the atoms' spin on one Pd, it has 6 O at 2.00 to 2.20 Å, where Ga had 6 O at 1.94 to 2.08 Å. At a charge of +1, it has 6 O at 1.99 to 2.03 Å, where Ga had 6 O at 1.94 to 2.08 Å.", "Formation energy, not settled: 0.75 eV with the Fermi level in mid-gap (−1.35 eV at the valence-band top and 0.46 eV at the conduction-band bottom), under the conditions of growth that favour the defect most, with chemical potentials, counted from the elements at 0 K, of −0.08 eV for Pd and −3.57 eV for Ga, in equilibrium with O₂ gas at 1000 K and 1 bar and solid PdO from the Materials Project. Where the energy is below zero, the defect would form until it had moved the Fermi level.", "At a charge of 0 the defect can capture a hole from the valence-band top, which frees 2.63 eV. Its luminescence isn't settled, since its levels aren't, so these numbers are only for information. The atoms then move, by 1.6 amu^½ Å in mass-weighted distance, and give 1.00 eV to phonons, so the emission peaks at 1.63 eV. Of that relaxation, 0.33 eV is the correction for the cell's size, mostly for the ions' polarisation beyond it. The motion and its forces are only those within the cell. By the forces that set off that motion, the phonons' mean energy is 61 meV, and so the Huang–Rhys factor is 16. That makes the band 0.58 eV wide at half its height in the cold, and 0.64 eV at 300 K. The two states' parabolas cross 0.66 eV up, which is the classical barrier to capture without light. Any error in HSE06's gap passes into these energies.", "At a charge of −1 at least one starting structure didn't settle, or moved atoms too far out for this cell, and is left out. Where Pd has a partly filled d or f shell, its levels are less sure, since r²SCAN misplaces such a shell.", "The chemical potentials rest on energies at 0 K in r²SCAN, by our DFT code, of the elements, the host and any competing phases, each relaxed within its symmetry and searched for lower magnetic states in small cells. Those phases were picked from lists of known and predicted crystals by earlier calculations and learned potentials' estimates, so one may have been missed. Unmeasured cells that seem to be only the host with a little of the guest weren't counted."], "on HSE06": ["The defect's levels aren't settled, since at a charge of −1 a run didn't finish or didn't settle. The study goes on without counting those runs of the defect, so none of the numbers below is settled.", "Our DFT code then relaxed the perfect cell and six of the defect's structures in HSE06, on the same lattice. The perfect cell's atoms moved by up to 0.02 Å, which gained 0.03 eV, and the defect's structures were given the same moves beforehand. The valence-band top and the gap of 4.21 eV are HSE06's by our DFT code for the crystal's own cell, whose atoms were relaxed likewise, but on a k-mesh and with its symmetry kept. That widened the gap by 0.01 eV.", "At each structure's end our DFT code searched for a lower electronic state, with the net spin free. The atoms were held in that search, so it can miss a state that is lower only once they have moved. For the states that count it found none more than 0.03 eV lower.", "At a charge of −2 the defect was also relaxed from the structure and spin that it has in DD-RSH-CAM, which gave the state that counts, whose gain on relaxing is from there.", "As the Fermi level rises through the gap, the defect's charge goes from +1 to 0, then −1. (+1/0) lies 2.41 eV above the valence-band top and 1.79 eV below the conduction-band bottom. (0/−1) lies 3.18 eV above the valence-band top and 1.03 eV below the conduction-band bottom.", "Counting from the valence-band top, the study from r²SCAN's energies, in HSE06's gap of 4.20 eV on r²SCAN's structure, has (+1/0) at 2.63 eV; (0/−1) at 3.37 eV.", "At a charge of −1, with two unpaired electrons and 70% of the atoms' spin on one Pd, it has 6 O at 2.11 to 2.23 Å, where Ga had 6 O at 1.94 to 2.08 Å. At a charge of 0, with one unpaired electron and 61% of the atoms' spin on one Pd, it has 6 O at 1.97 to 2.20 Å, where Ga had 6 O at 1.94 to 2.08 Å. At a charge of +1, it has 6 O at 1.97 to 2.00 Å, where Ga had 6 O at 1.94 to 2.08 Å.", "The defect's own relaxation in HSE06 gained 0.04 eV at +1, 0.04 eV at 0, 0.02 eV at −1, 0.03 eV at −2 and 0.03 eV at −3.", "At a charge of 0 the defect can capture a hole from the valence-band top, which frees 2.41 eV. Its luminescence isn't settled, since its levels aren't, so these numbers are only for information. The atoms then move, by 1.7 amu^½ Å in mass-weighted distance, and give 1.12 eV to phonons, so the emission peaks at 1.29 eV. Of that relaxation, 0.34 eV is the correction for the cell's size, mostly for the ions' polarisation beyond it. The motion and its forces are only those within the cell. By the forces that set off that motion, the phonons' mean energy is 62 meV, and so the Huang–Rhys factor is 18. That makes the band 0.62 eV wide at half its height in the cold, and 0.68 eV at 300 K. The two states' parabolas cross 0.37 eV up, which is the classical barrier to capture without light. Any error in HSE06's gap passes into these energies.", "At a charge of −1 at least one starting structure didn't settle, or moved atoms too far out for this cell, and is left out. Where Pd has a partly filled d or f shell, its levels are less sure, since its starting structures and spins come from semilocal functionals, and a hybrid too can misplace such a shell."], "on DD-RSH-CAM": ["The defect's levels aren't settled, since at a charge of −1 a run didn't finish or didn't settle. The study goes on without counting those runs of the defect, so none of the numbers below is settled.", "Our DFT code then relaxed the perfect cell and five of the defect's structures in DD-RSH-CAM, on the same lattice. The perfect cell's atoms moved by up to 0.06 Å, which gained 0.18 eV, and the defect's structures were given the same moves beforehand. The valence-band top and the gap of 5.72 eV are DD-RSH-CAM's by our DFT code for the crystal's own cell, whose atoms were relaxed likewise, but on a k-mesh and with its symmetry kept. That widened the gap by 0.04 eV. DD-RSH-CAM's share of exact exchange falls from 100% at short range to 26% at long range, which is the inverse of the crystal's electronic permittivity, and is half way between at 0.3 Å.", "At each structure's end our DFT code searched for a lower electronic state, with the net spin free. The atoms were held in that search, so it can miss a state that is lower only once they have moved. For the states that count it found none more than 0.03 eV lower.", "As the Fermi level rises through the gap, the defect's charge goes from +1 to 0, then −1. (+1/0) lies 3.09 eV above the valence-band top and 2.63 eV below the conduction-band bottom. (0/−1) lies 3.73 eV above the valence-band top and 1.99 eV below the conduction-band bottom.", "Counting from the valence-band top, the study from r²SCAN's energies, in HSE06's gap of 4.2 eV, has (+1/0) at 2.63 eV; (0/−1) at 3.37 eV. That puts (+1/0) 1.56 eV and (0/−1) 0.83 eV below HSE06's conduction-band bottom.", "At a charge of −1, with two unpaired electrons and 74% of the atoms' spin on one Pd, it has 6 O at 2.12 to 2.23 Å, where Ga had 6 O at 1.93 to 2.08 Å. At a charge of 0, with one unpaired electron and 64% of the atoms' spin on one Pd, it has 6 O at 1.96 to 2.21 Å, where Ga had 6 O at 1.93 to 2.08 Å. At a charge of +1, it has 6 O at 1.97 to 2.01 Å, where Ga had 6 O at 1.93 to 2.08 Å.", "The defect's own relaxation in DD-RSH-CAM gained 0.08 eV at +1, 0.07 eV at 0, 0.02 eV at −1, 0.45 eV at −2 and 0.12 eV at −3.", "At a charge of 0 the defect can capture a hole from the valence-band top, which frees 3.09 eV. Its luminescence isn't settled, since its levels aren't, so these numbers are only for information. The atoms then move, by 1.7 amu^½ Å in mass-weighted distance, and give 1.25 eV to phonons, so the emission peaks at 1.84 eV. Of that relaxation, 0.35 eV is the correction for the cell's size, mostly for the ions' polarisation beyond it. The motion and its forces are only those within the cell. By the forces that set off that motion, the phonons' mean energy is 64 meV, and so the Huang–Rhys factor is 20. That makes the band 0.67 eV wide at half its height in the cold, and 0.73 eV at 300 K. The two states' parabolas cross 0.67 eV up, which is the classical barrier to capture without light. Any error in DD-RSH-CAM's gap passes into these energies.", "At a charge of −1 at least one starting structure didn't settle, or moved atoms too far out for this cell, and is left out. Where Pd has a partly filled d or f shell, its levels are less sure, since its starting structures and spins come from semilocal functionals, and a hybrid too can misplace such a shell."]}, "run_times": ["HSE06 single point, with a search for lower states, in our DFT code, 2 runs (80 atoms): 161 to 228 s each on 8 vCPUs (AMD EPYC, Intel Xeon).", "HSE06 relaxation, with a search for lower states, in our DFT code (80 atoms): 163 s on 8 vCPUs (AMD EPYC).", "HSE06 band edges of the host in our DFT code (10 atoms): 18 s on 16 vCPUs (AMD EPYC).", "HSE06 relaxation of the host's own cell in our DFT code (10 atoms): 97 s on 8 vCPUs (Intel Xeon).", "HSE06 band edges of the host in our DFT code (10 atoms): 29 s on 8 vCPUs (AMD EPYC).", "HSE06 relaxation, with a search for lower states, in our DFT code, 3 runs (80 atoms): 18 to 31 s each on one H200.", "HSE06 relaxation, with a search for lower states, in our DFT code, 3 runs (80 atoms): 19 to 25 s each on one H100.", "DD-RSH-CAM single point, with a search for lower states, in our DFT code (80 atoms): 378 s on 8 vCPUs (AMD EPYC).", "DD-RSH-CAM relaxation, with a search for lower states, in our DFT code (80 atoms): 300 s on 8 vCPUs (AMD EPYC).", "DD-RSH-CAM band edges of the host in our DFT code (10 atoms): 24 s on 16 vCPUs (AMD EPYC).", "DD-RSH-CAM relaxation of the host's own cell in our DFT code (10 atoms): 240 s on 8 vCPUs (Intel Xeon).", "DD-RSH-CAM band edges of the host in our DFT code (10 atoms): 210 s on 8 vCPUs (Intel Xeon).", "DD-RSH-CAM relaxation, with a search for lower states, in our DFT code, 3 runs (80 atoms): 32 to 63 s each on one H100.", "DD-RSH-CAM relaxation, with a search for lower states, in our DFT code, 2 runs (80 atoms): 42 to 49 s each on one H200.", "DD-RSH-CAM single point, with a search for lower states, in our DFT code (80 atoms): 14 s on one H200."]}